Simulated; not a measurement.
{"material": "HfSi₂ on ZnO(10-10)", "family": "contacts to zinc oxide and gallium oxide", "design": {"semiconductor": "ZnO", "face": "(10-10)", "contact": "HfSi2"}, "name": "HfSi₂ on ZnO(10-10)", "semiconductor": "ZnO", "semiconductor_face": "(10-10)", "contact": "HfSi2", "contact_structure": "C49", "contact_space_group": "Cmcm", "spin": "none, so any magnetic order is left out", "terminating_element": null, "segregated_element": null, "method": "Periodic cells of alternating semiconductor and contact, each with two interfaces and its own orientation of the contact, which takes the strain. The learned potential PET-MAD chose each cell's endings and arrangement. Our DFT code then relaxed all but the semiconductor's middle in r²SCAN (PAW, 480 eV). A barrier joins r²SCAN's Fermi level to the bulk's HSE06 band edges through the electrostatic potential in that middle, with spin–orbit coupling in the valence edge. It and the interface energy are means of the cell's two interfaces. The interface energy is against the bulk semiconductor and the strained contact, whose strain energy is the learned potential's, at the chemical potentials given, which are in the middle of any range that is left free, and against the pure element for any added atoms. That with no reservoir has each cell at the potentials that favour it least, of those that the two crystals allow. A relaxation has settled once its forces are under 0.12 eV/Å and the next step promises under 0.03 eV, or once they are under 0.35 eV/Å and two steps have gained under 0.03 eV.", "check_against_measurements": {"summary": "This method failed its comparison with measurements on such contacts. Against published electron barriers of 28 contacts on ZnO and β-Ga₂O₃, it was 0.57 eV off (root mean square), and 0.28 eV too low on average. The difference between two contacts was 0.75 eV off, which is worse than the 0.25 eV of predicting none, as it makes barriers vary with the metal far more than measured ones do. Compounds and interface energies are unchecked. That comparison came before the search was made to favour stoichiometric faces, and a rerun of most of its cases was still worse than predicting none. The calculated gaps of ZnO and β-Ga₂O₃ are only 2.50 and 4.19 eV, against a measured 3.35 (as quoted in Allen's thesis, University of Canterbury, 2008) and 4.88 (as quoted by Mock et al., Physical Review B 96, 245205, 2017), so hole barriers are probably too low. So these values are this method's, and aren't known to be a real contact's.", "properties": {}}, "notes": ["every interface is clean and at 0 K; the search lets the outer 3 to 4 Å of each crystal mix, which for a reactive metal can take up most or all of the contact, as that may be only 11 Å thick", "the search is short and can miss the lowest arrangement, and the barriers have no image lowering or band bending", "the k-mesh is shifted to leave out the zone's centre, so states at a band's very edge aren't sampled; a negative barrier means that the Fermi level lies in the band, and its size is rough", "VASP supplied the band edges' small steps from the k-mesh to the true extrema, and the spin–orbit shift", "in choosing the cells, any more or less O than a stoichiometric face has was priced at whichever end of the semiconductor's range of chemical potentials favours it least"], "caution": "Some of these results are doubtful; see the notes after them.", "electron_barrier_eV": -0.44, "hole_barrier_eV": 2.94, "hse06_band_gap_eV": 2.5, "interface_energy_J_per_m2": -1.83, "interface_energy_with_no_reservoir_J_per_m2": 0.13, "values_are": "means over the cells", "cells_without_a_result": 0, "barrier_standard_error_eV": 0.27, "barrier_standard_error_is": "from the 0.27 eV by which such a contact's cells usually scatter", "chemical_potentials_against_the_elements_eV": {"Zn": -1.64, "O": -1.64, "Hf": -0.84, "Si": -0.42}, "cells": [{"contact_face": "(010)", "contact_strains_percent": [1.3, -5.9], "area_angstrom2": 50.8, "formula": "Hf21O46Si32Zn41", "electron_barrier_eV": -0.44, "hole_barrier_eV": 2.94, "interface_energy_J_per_m2": -1.83, "rough_electron_barriers_at_the_semiconductors_upper_and_lower_faces_from_the_field_in_its_middle_eV": [-0.34, -0.55], "depth_of_the_deepest_atom_whose_bonding_differs_from_the_bulks_angstrom": 3.8, "k_mesh": [6, 4, 1], "largest_force_eV_per_angstrom": 0.072, "relaxation_settled": true, "thickest_mixed_layer_angstrom": 0.4, "contact_atoms": 53, "contact_atoms_over_3.6_angstrom_from_the_semiconductors": 32, "structure_from_the_learned_potential": {"lattice_angstrom": [[0.0, 5.226, 0.0], [-9.716, 0.0, 0.0], [3.572, 2.028, 37.909]], "species": ["Si", "Si", "Si", "Si", "Si", "Si", "Si", "Si", "Hf", "Hf", "Hf", "Hf", "O", "O", "O", "O", "O", "O", "O", "Zn", "Zn", "Zn", "Zn", "O", "O", "O", "Zn", "Zn", "Zn", "O", "Zn", "O", "Zn", "O", "Zn", "O", "Zn", "O", "Zn", "O", "Zn", "O", "Zn", "O", "Zn", "O", "Zn", "O", "Zn", "O", "Zn", "O", "Zn", "O", "Zn", "O", "Zn", "O", "Zn", "O", "Zn", "O", "Zn", "O", "Zn", "O", "Zn", "O", "Zn", "O", "Zn", "O", "Zn", "O", "Zn", "O", "Zn", "Zn", "Zn", "O", "O", "O", "O", "Zn", "Zn", "O", "Zn", "O", "O", "Zn", "O", "Zn", "Zn", "O", "Hf", "O", "Hf", "O", "Zn", "O", "Zn", "Hf", "Hf", "Hf", "Si", "Si", "Si", "Si", "Si", "Si", "Si", "Si", "Hf", "Hf", "Hf", "Hf", "Si", "Si", "Si", "Si", "Si", "Si", "Si", "Si", "Hf", "Hf", "Hf", "Hf", "Si", "Si", "Si", "Si", "Si", "Si", "Si", "Si", "Hf", "Hf", "Hf", "Hf"], "cartesian_positions_angstrom": [[-4.128, 2.431, -12.422], [-4.12, 5.008, -12.419], [-6.548, 4.874, -12.408], [-8.993, 4.765, -12.385], [-1.696, 2.319, -12.395], [-9.0, 2.191, -12.348], [-6.554, 2.276, -12.34], [-1.696, 4.915, -12.284], [-7.835, 0.771, -10.195], [-3.135, 1.243, -10.142], [-5.17, 3.804, -10.126], [-0.162, 3.266, -9.776], [-9.487, 5.217, -9.339], [-8.122, 2.472, -9.261], [-4.747, 2.093, -9.275], [-3.601, 4.739, -9.23], [-1.724, 2.185, -9.2], [-6.525, 4.914, -9.081], [-0.182, 3.346, -7.5], [-0.104, 0.092, -7.384], [-6.402, 0.429, -7.33], [-3.278, 4.706, -7.22], [-1.846, 2.637, -6.674], [-1.744, 0.634, -6.559], [-8.117, 0.7, -6.536], [-4.773, 0.684, -6.477], [-4.251, 2.575, -6.456], [-8.516, 2.601, -6.474], [-4.854, -0.024, -4.596], [-4.888, 3.236, -4.686], [-1.628, -0.015, -4.658], [-1.597, 3.228, -4.694], [-8.098, 0.013, -4.616], [-8.081, 3.266, -4.741], [-6.478, 2.62, -3.74], [-6.478, 0.64, -3.74], [-3.239, 2.62, -3.74], [-3.239, 0.64, -3.74], [0.0, 2.62, -3.74], [0.0, 0.64, -3.74], [-3.239, 0.008, -1.87], [-3.239, 3.253, -1.87], [0.0, 0.008, -1.87], [0.0, 3.253, -1.87], [-6.478, 0.008, -1.87], [-6.478, 3.253, -1.87], [-4.858, 2.62, -0.935], [-4.858, 0.64, -0.935], [-1.619, 2.62, -0.935], [-1.619, 0.64, -0.935], [-8.097, 2.62, -0.935], [-8.097, 0.64, -0.935], [-1.619, 0.008, 0.935], [-1.619, 3.253, 0.935], [-8.097, 0.008, 0.935], [-8.097, 3.253, 0.935], [-4.858, 0.008, 0.935], [-4.858, 3.253, 0.935], [-3.239, 2.62, 1.87], [-3.239, 0.64, 1.87], [0.0, 2.62, 1.87], [0.0, 0.64, 1.87], [-6.478, 2.62, 1.87], [-6.478, 0.64, 1.87], [0.0, 0.008, 3.74], [0.0, 3.253, 3.74], [-6.478, 0.008, 3.74], [-6.478, 3.253, 3.74], [-3.239, 0.008, 3.74], [-3.239, 3.253, 3.74], [-1.612, 2.586, 4.604], [-1.615, 0.614, 4.68], [-8.1, 2.605, 4.65], [-8.099, 0.618, 4.723], [-4.863, 2.651, 4.668], [-4.864, 0.67, 4.664], [-1.597, 5.161, 6.508], [-4.9, 0.08, 6.505], [-8.104, 5.188, 6.57], [-1.525, 3.192, 6.477], [-8.143, 3.207, 6.552], [-4.888, 3.317, 6.59], [-3.212, 0.731, 7.347], [-3.2, 2.693, 7.346], [-9.712, 2.456, 7.428], [-6.506, 0.727, 7.502], [-6.514, 2.704, 7.5], [-0.02, 0.442, 7.591], [-2.636, 3.584, 9.031], [-3.462, 0.163, 9.152], [-6.99, 3.583, 9.278], [-6.212, 0.187, 9.337], [-0.164, 0.27, 9.515], [-9.683, 2.286, 9.527], [-1.739, 2.865, 10.591], [-1.943, 0.841, 10.567], [-8.131, 2.937, 10.693], [-7.509, 1.016, 10.785], [-4.698, 1.752, 10.779], [-0.174, 4.223, 11.04], [-4.667, 4.379, 11.01], [-1.758, 0.172, 12.595], [-6.722, 0.636, 12.733], [-4.216, 2.976, 13.112], [-6.998, 3.259, 13.284], [-1.545, 2.747, 13.44], [-4.214, 0.38, 13.514], [-9.133, 0.543, 13.66], [-0.555, 4.237, 14.975], [-7.836, 1.851, 15.052], [-5.491, 4.301, 15.035], [-2.933, 1.66, 15.075], [-2.98, 4.302, 15.939], [-7.867, 4.39, 15.97], [-5.407, 1.675, 15.954], [-0.548, 1.684, 16.004], [-9.057, 0.412, 18.102], [-6.626, 3.02, 18.065], [-4.197, 0.388, 18.06], [-1.768, 3.017, 18.082], [-6.625, 0.413, 18.083], [-4.198, 3.0, 18.057], [-1.774, 0.378, 18.084], [-9.054, 3.029, 18.095], [-7.838, 1.715, 20.213], [-5.41, 4.308, 20.199], [-2.984, 1.702, 20.202], [-0.558, 4.33, 20.219], [-7.84, 4.324, 21.017], [-5.41, 1.694, 21.02], [-2.989, 4.316, 21.035], [-0.555, 1.723, 21.025], [-6.62, 0.381, 22.563], [-4.206, 2.988, 22.574], [-1.772, 0.425, 22.566], [-9.062, 3.047, 22.573], [-6.637, 2.986, 23.416], [-4.202, 0.362, 23.406], [-1.777, 3.046, 23.393], [-9.043, 0.446, 23.394]]}, "structure_relaxed_in_r2scan": {"lattice_angstrom": [[0.0, 5.226, 0.0], [-9.716, 0.0, 0.0], [3.562, 2.03, 37.962]], "species": ["Si", "Si", "Si", "Si", "Si", "Si", "Si", "Si", "Hf", "Hf", "Hf", "Hf", "O", "O", "O", "O", "O", "O", "O", "Zn", "Zn", "Zn", "Zn", "O", "O", "O", "Zn", "Zn", "Zn", "O", "Zn", "O", "Zn", "O", "Zn", "O", "Zn", "O", "Zn", "O", "Zn", "O", "Zn", "O", "Zn", "O", "Zn", "O", "Zn", "O", "Zn", "O", "Zn", "O", "Zn", "O", "Zn", "O", "Zn", "O", "Zn", "O", "Zn", "O", "Zn", "O", "Zn", "O", "Zn", "O", "Zn", "O", "Zn", "O", "Zn", "O", "Zn", "Zn", "Zn", "O", "O", "O", "O", "Zn", "Zn", "O", "Zn", "O", "O", "Zn", "O", "Zn", "Zn", "O", "Hf", "O", "Hf", "O", "Zn", "O", "Zn", "Hf", "Hf", "Hf", "Si", "Si", "Si", "Si", "Si", "Si", "Si", "Si", "Hf", "Hf", "Hf", "Hf", "Si", "Si", "Si", "Si", "Si", "Si", "Si", "Si", "Hf", "Hf", "Hf", "Hf", "Si", "Si", "Si", "Si", "Si", "Si", "Si", "Si", "Hf", "Hf", "Hf", "Hf"], "cartesian_positions_angstrom": [[-4.125, 2.372, -12.426], [-4.11, 4.966, -12.422], [-6.542, 4.886, -12.421], [-8.989, 4.808, -12.41], [-1.687, 2.305, -12.376], [-8.999, 2.248, -12.35], [-6.552, 2.28, -12.36], [-1.685, 4.889, -12.253], [-7.835, 0.772, -10.193], [-3.128, 1.248, -10.108], [-5.19, 3.81, -10.109], [-0.185, 3.264, -9.774], [-9.482, 5.203, -9.339], [-8.14, 2.463, -9.246], [-4.74, 2.115, -9.248], [-3.62, 4.75, -9.206], [-1.74, 2.187, -9.127], [-6.531, 4.918, -9.065], [-0.185, 3.367, -7.473], [-0.091, 0.113, -7.404], [-6.388, 0.445, -7.334], [-3.275, 4.706, -7.222], [-1.843, 2.634, -6.717], [-1.743, 0.638, -6.56], [-8.11, 0.716, -6.532], [-4.755, 0.683, -6.465], [-4.264, 2.57, -6.465], [-8.472, 2.626, -6.511], [-4.856, -0.028, -4.598], [-4.886, 3.232, -4.686], [-1.625, -0.02, -4.668], [-1.603, 3.225, -4.699], [-8.096, 0.014, -4.631], [-8.082, 3.266, -4.74], [-6.478, 2.62, -3.74], [-6.478, 0.64, -3.74], [-3.239, 2.62, -3.74], [-3.239, 0.64, -3.74], [0.0, 2.62, -3.74], [0.0, 0.64, -3.74], [-3.239, 0.008, -1.87], [-3.239, 3.253, -1.87], [0.0, 0.008, -1.87], [0.0, 3.253, -1.87], [-6.478, 0.008, -1.87], [-6.478, 3.253, -1.87], [-4.858, 2.62, -0.935], [-4.858, 0.64, -0.935], [-1.619, 2.62, -0.935], [-1.619, 0.64, -0.935], [-8.097, 2.62, -0.935], [-8.097, 0.64, -0.935], [-1.619, 0.008, 0.935], [-1.619, 3.253, 0.935], [-8.097, 0.008, 0.935], [-8.097, 3.253, 0.935], [-4.858, 0.008, 0.935], [-4.858, 3.253, 0.935], [-3.239, 2.62, 1.87], [-3.239, 0.64, 1.87], [0.0, 2.62, 1.87], [0.0, 0.64, 1.87], [-6.478, 2.62, 1.87], [-6.478, 0.64, 1.87], [0.0, 0.008, 3.74], [0.0, 3.253, 3.74], [-6.478, 0.008, 3.74], [-6.478, 3.253, 3.74], [-3.239, 0.008, 3.74], [-3.239, 3.253, 3.74], [-1.61, 2.585, 4.611], [-1.616, 0.614, 4.679], [-8.101, 2.606, 4.659], [-8.098, 0.62, 4.722], [-4.865, 2.652, 4.676], [-4.863, 0.672, 4.663], [-1.6, 5.161, 6.516], [-4.9, 0.09, 6.515], [-8.096, 5.193, 6.581], [-1.521, 3.194, 6.478], [-8.145, 3.215, 6.553], [-4.895, 3.327, 6.588], [-3.218, 0.734, 7.366], [-3.205, 2.694, 7.338], [-9.71, 2.473, 7.451], [-6.499, 0.744, 7.518], [-6.518, 2.719, 7.518], [-0.019, 0.455, 7.582], [-2.655, 3.58, 9.012], [-3.446, 0.161, 9.182], [-7.002, 3.605, 9.274], [-6.211, 0.2, 9.361], [-0.183, 0.29, 9.504], [-9.663, 2.292, 9.526], [-1.76, 2.884, 10.584], [-1.948, 0.856, 10.459], [-8.141, 2.964, 10.703], [-7.471, 1.045, 10.761], [-4.671, 1.71, 10.83], [-0.195, 4.252, 11.025], [-4.668, 4.356, 11.022], [-1.748, 0.235, 12.557], [-6.734, 0.625, 12.702], [-4.187, 2.961, 13.058], [-6.988, 3.254, 13.303], [-1.502, 2.759, 13.416], [-4.211, 0.362, 13.465], [-9.141, 0.538, 13.656], [-0.55, 4.222, 14.976], [-7.847, 1.849, 15.031], [-5.493, 4.293, 14.99], [-2.925, 1.65, 15.029], [-2.989, 4.288, 15.924], [-7.854, 4.379, 15.974], [-5.408, 1.675, 15.935], [-0.553, 1.667, 15.988], [-9.061, 0.403, 18.1], [-6.631, 3.008, 18.07], [-4.203, 0.386, 18.062], [-1.772, 3.014, 18.082], [-6.625, 0.416, 18.081], [-4.206, 3.004, 18.057], [-1.778, 0.37, 18.081], [-9.058, 3.022, 18.089], [-7.843, 1.714, 20.229], [-5.417, 4.312, 20.217], [-2.99, 1.698, 20.216], [-0.56, 4.314, 20.232], [-7.844, 4.323, 21.056], [-5.416, 1.697, 21.06], [-2.993, 4.311, 21.056], [-0.557, 1.713, 21.05], [-6.627, 0.386, 22.607], [-4.212, 2.998, 22.607], [-1.769, 0.41, 22.588], [-9.062, 3.029, 22.606], [-6.643, 2.994, 23.457], [-4.198, 0.374, 23.429], [-1.781, 3.031, 23.418], [-9.048, 0.426, 23.433]]}}], "notes_on_the_results": {"notes": ["in cell 1 one or more of the contact's atoms have at least four O neighbours, as in their oxide, which the mixed layer's thickness can miss; the barrier is that of this reacted interface", "in cell 1 the two interfaces together hold much more O than the semiconductor's formula gives, as the search could add and remove atoms; a real contact with less O to draw on could have another barrier", "at electron barriers under 0.37 eV the Fermi level is inside r²SCAN's own conduction band, whose electrons may hold the barrier up", "a negative interface energy may mean that the two crystals gain by reacting, or may come from where a free chemical potential was put in its range. The barrier is that of the arrangements found, and another search could give a different one", "the search could add or remove atoms at the chemical potentials given, as if from a reservoir, and the interface energy includes what that gained; had the two crystals been their only source, with pure elements left over, the same cells would give 0.13 J/m², or less if those elements reacted in turn"]}, "run_times": ["structure search with the learned potential PET-MAD (140 atoms): 1,131 s on 16 vCPUs (AMD EPYC).", "r²SCAN relaxation in our DFT code (140 atoms): 177 s on 16 vCPUs (AMD EPYC).", "r²SCAN single point in our DFT code (140 atoms): 1,056 s on 16 vCPUs (AMD EPYC)."]}